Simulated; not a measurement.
{"formula": "BaF2", "space_group": "Fm-3m", "property": "spin–orbit splittings at the band edges", "method": {"name": "r²SCAN with spin–orbit coupling", "program": "dft", "known_error": "In our tests on 11 semiconductors with no atom heavier than tellurium, r²SCAN's split-off energies were typically 5% under the measured ones (in Carrier and Wei, arXiv:cond-mat/0403409), while its gaps are usually too narrow, and its spin splittings have had only one test against measurement (Sakano et al., arXiv:1205.3005)."}, "notes": ["The bands, and so the gap, were made self-consistent with spin–orbit coupling, with no atom moved.", "The crystal has an inversion, which with time reversal keeps every level twofold, so no band's spins are split.", "Coordinates of k are in the reciprocal axes of the conventional cell.", "The remaining notes are on the crystal's structure and ground state.", "The gap of a halide in r²SCAN is typically 25 to 35% too narrow, by our tests."], "values": {"r²SCAN_gap_without_the_coupling_eV": 7.41, "r²SCAN_gap_with_the_coupling_eV": 7.4, "valence_top_at": "near k = (0.47, 0.46, 0.01)", "conduction_bottom_at": "Γ", "valence_spin_splitting_meV": 0, "valence_spin_splitting_coefficient_α_eV_Å": 0, "conduction_spin_splitting_meV": 0, "conduction_spin_splitting_coefficient_α_eV_Å": 0}, "measured": ["The measured band gap is 10.6 eV, at 298 K, by two-photon absorption, taken here to be of the form with space group Fm-3m (Tsujibayashi et al., Applied Physics Letters, 2002).", "Another published value of the band gap is 11 eV, at an unstated temperature, taken here to be of the form with space group Fm-3m (quoted by Foster et al., Physical Review B, 2009).", "A measured gap includes the effects of vibrations and of spin–orbit coupling, which usually narrow it, and an optical one is lower again by the exciton's binding. Where the gap is indirect, a value that isn't said to be direct or indirect may be the lowest direct gap.", "Measured: band gap 10.5 eV."], "structure": {"cell": {"a": 6.195}, "sites": [["Ba", "4a", 0, 0, 0], ["F", "8c", 0.25, 0.25, 0.25]], "relaxed_in": "r²SCAN", "starting_structure": "a calculated one from the Open Quantum Materials Database"}, "ground_state": {"method": "r²SCAN", "program": "dft", "energy_above_hull_meV_per_atom": 0, "magnetic_order": "none"}, "notes_on_the_results": {"notes": ["Without the coupling, neither edge is a threefold level that lies clear of the other bands, so no split-off energy is given.", "The remaining notes are on the crystal's structure and ground state.", "The crystal's relaxation began in space group C2/m with 3 atoms in the primitive cell, and ended within 0.03 Å of the higher symmetry of space group Fm-3m."]}, "run_times": {"this_property": ["r²SCAN+SOC single point with band energies (3 atoms, 144 k-points, with a search for the band edges over many further k-points): 12 s on 4 vCPUs (AMD EPYC)."]}}